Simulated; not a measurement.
{"formula": "C20H38N2O8", "space_group": "P-1", "property": "relaxed structure and formation energy", "method": {"name": "r²SCAN+rVV10", "program": "dft", "known_error": "On molecular and organic crystals with hydrogen in our tests, none with a Hubbard U, it put 14 formation energies 0.1 eV per atom below their measured enthalpies, and made volumes 5% too small, on average. Its competing phases and elements may have used any of our builds. Put on one zero, their energies agreed within 0.13 meV per atom in nine of ten, but about one magnetic run in fifty ended in another state."}, "notes": ["The hull is built from a list of measured and predicted phases of these elements, in the same method. Most of those were relaxed by a learned potential and then loosely by DFT, which in a few left the potential's cell as it was.", "The formation energy leaves out zero-point energy, which matters with so much hydrogen.", "The cohesive energy is relative to free atoms, and not to free molecules.", "An organic compound can lie far above the hull and still keep, since its bonds change only over high barriers.", "The groups are judged by their atoms' distances, and leave out bonds to metals.", "A label such as C1 counts that element's sites, in the structure's order.", "The formation energy is relative to graphite, H₂ molecules, O₂ molecules and N₂ molecules.", "Our list of phases has no other structure of this formula, so none was compared.", "In a crystal of molecules, the gap in r²SCAN+rVV10 was typically 35 to 45% narrower than by G₀W₀ in our tests."], "values": {"formation_energy_eV_per_atom": -0.314, "energy_above_hull_meV_per_atom": 183, "cohesive_energy_eV_per_atom": 4.36, "band_gap_eV": 5.19, "gap_is_direct": false, "least_direct_gap_eV": 5.22, "density_g_per_cm3": 1.38, "volume_Å3_per_atom": 7.67, "magnetic_order": "none", "covalent_groups_of_non_metals_per_formula_unit": {"C20H38N2O8": 1}, "dimensions_of_bonding": 0, "is_polar": false, "nearest_neighbours_Å": {"C–H": 1.09, "C–O": 1.24, "C–N": 1.35}, "neighbours": {"C1 and C5": "2 H at 1.09 Å (106 to 108° apart), 1 N at 1.46 Å and 1 C at 1.51 to 1.52 Å (N–C–C 111 to 113°)", "C2, C3, C4, C6, C7 and C9": "2 H at 1.10 Å (108 to 109° apart), 1 O at 1.42 Å and 1 C at 1.50 to 1.52 Å (O–C–C 108 to 110°)", "C8": "1 O at 1.24 Å, 1 N at 1.35 Å and 1 C at 1.51 Å", "C10": "3 H at 1.09 Å and 1 C at 1.51 Å", "H1, H2, H3, H4, H5, H6, H7, H8, H9, H10, H11, H12, H13, H14, H15, H16, H17, H18 and H19": "1 C at 1.09 to 1.10 Å", "O1, O2 and O4": "2 C at 1.42 Å (111 to 116° apart)", "O3": "1 C at 1.24 Å", "N": "3 C (1 at 1.35 and 2 at 1.46 Å)"}, "lowest_mixture_of_other_formulas": [{"formula": "CH4", "space_group": "I-43m", "share_of_atoms": 0.294, "formation_energy_eV_per_atom": -0.258, "structure_is_from": "the Materials Project"}, {"formula": "H2O", "space_group": "R-3", "share_of_atoms": 0.265, "formation_energy_eV_per_atom": -1.067, "structure_is_from": "the Materials Project"}, {"formula": "C", "share_of_atoms": 0.235}, {"formula": "NH3·H2O", "space_group": "Pbca", "share_of_atoms": 0.206, "formation_energy_eV_per_atom": -0.675}], "energy_above_that_mixture_meV_per_atom": 183}, "structure": {"cell": {"a": 7.259, "b": 7.92, "c": 10.232, "alpha": 99.59, "beta": 105.22, "gamma": 107.6}, "sites": [["C", "2i", 0.0206, 0.1837, 0.1561], ["C", "2i", 0.0593, 0.2716, 0.309], ["C", "2i", 0.1474, 0.3531, 0.908], ["C", "2i", 0.1738, 0.2112, 0.6951], ["C", "2i", 0.2485, 0.4018, 0.0655], ["C", "2i", 0.2516, 0.5793, 0.459], ["C", "2i", 0.3176, 0.1505, 0.6333], ["C", "2i", 0.3398, 0.1528, 0.1555], ["C", "2i", 0.3944, 0.7463, 0.4372], ["C", "2i", 0.4602, 0.7829, 0.8724], ["H", "2i", -0.0101, 0.2531, 0.8746], ["H", "2i", 0.0405, 0.9656, 0.8651], ["H", "2i", 0.0288, 0.0951, 0.6692], ["H", "2i", 0.0771, 0.7893, 0.6622], ["H", "2i", 0.0915, 0.7758, 0.9127], ["H", "2i", 0.1399, 0.4763, 0.8749], ["H", "2i", 0.1375, 0.319, 0.6503], ["H", "2i", 0.1873, 0.2455, 0.3755], ["H", "2i", 0.1709, 0.6236, 0.527], ["H", "2i", 0.1909, 0.4961, 0.1175], ["H", "2i", 0.2301, 0.0568, 0.5274], ["H", "2i", 0.3084, 0.8098, 0.3691], ["H", "2i", 0.3396, 0.5052, 0.5123], ["H", "2i", 0.3551, 0.6554, 0.7927], ["H", "2i", 0.3899, 0.0753, 0.6982], ["H", "2i", 0.4129, 0.4749, 0.0946], ["H", "2i", 0.3947, 0.8888, 0.8638], ["H", "2i", 0.4828, 0.8468, 0.54], ["H", "2i", 0.4787, 0.7571, 0.9755], ["O", "2i", 0.1078, 0.4631, 0.3271], ["O", "2i", 0.2667, 0.2778, 0.843], ["O", "2i", 0.2983, 0.0233, 0.2093], ["O", "2i", 0.4699, 0.306, 0.6247], ["N", "2i", 0.2087, 0.2415, 0.122]], "relaxed_in": "r²SCAN+rVV10", "before_relaxation": {"source": "a measured one from the Crystallography Open Database", "space_group": "P-1", "cell": {"a": 7.415, "b": 8.145, "c": 10.299, "alpha": 98.95, "beta": 105.1, "gamma": 108.42}, "sites": [["C", "2i", 0.0189, 0.1881, 0.1559], ["C", "2i", 0.0597, 0.2773, 0.307], ["C", "2i", 0.1452, 0.3452, 0.9029], ["C", "2i", 0.1762, 0.208, 0.694], ["C", "2i", 0.243, 0.3971, 0.0596], ["C", "2i", 0.2531, 0.5775, 0.4537], ["C", "2i", 0.3198, 0.1512, 0.6349], ["C", "2i", 0.333, 0.1597, 0.1568], ["C", "2i", 0.3938, 0.7429, 0.433], ["C", "2i", 0.4705, 0.7783, 0.8723], ["H", "2i", 0.0074, 0.2541, 0.8756], ["H", "2i", 0.0354, 0.9437, 0.8596], ["H", "2i", 0.0483, 0.1044, 0.6705], ["H", "2i", 0.0623, 0.7708, 0.6668], ["H", "2i", 0.0834, 0.7786, 0.9052], ["H", "2i", 0.136, 0.4515, 0.8706], ["H", "2i", 0.1458, 0.3024, 0.6532], ["H", "2i", 0.1703, 0.2535, 0.3686], ["H", "2i", 0.1788, 0.612, 0.5134], ["H", "2i", 0.1923, 0.4831, 0.102], ["H", "2i", 0.2451, 0.068, 0.5411], ["H", "2i", 0.3159, 0.7951, 0.3701], ["H", "2i", 0.3311, 0.5124, 0.5008], ["H", "2i", 0.3802, 0.6627, 0.8066], ["H", "2i", 0.3839, 0.0881, 0.6955], ["H", "2i", 0.3903, 0.4582, 0.0832], ["H", "2i", 0.4076, 0.8669, 0.8617], ["H", "2i", 0.4699, 0.8335, 0.5234], ["H", "2i", 0.4961, 0.7652, 0.9677], ["O", "2i", 0.1142, 0.4645, 0.3218], ["O", "2i", 0.2657, 0.2743, 0.8411], ["O", "2i", 0.2934, 0.037, 0.2142], ["O", "2i", 0.4699, 0.305, 0.6263], ["N", "2i", 0.2037, 0.2429, 0.1198]]}}, "measured": ["Measured at 100 K: a = 7.415 Å, b = 8.145 Å, c = 10.299 Å, α = 98.95°, β = 105.10° and γ = 108.42° (Bryan et al., Acta Crystallographica E, 2001; COD 2200044). The relaxed volume is 5.2% smaller. In the measured cell, the relaxed fractional coordinates put every atom but H within 0.14 Å of its measured place, and every H within 0.23 Å. A measured place of H is often rough, above all where it was found with X-rays, which hardly see H and put it too near the atom that it is bonded to."], "notes_on_the_results": {"notes": ["DFT reaches this structure both by itself and after a learned potential has taken the relaxation's first steps. No distortion of lower symmetry was looked for, except any that an order of spins or orbitals brings, so the crystal may be unstable against one.", "Its volume ends 5% smaller than in the measured structure from which it began. The calculation leaves out thermal and zero-point expansion.", "The strongest bonds, judged by their lengths, form separate C₂₀H₃₈O₈N₂ groups, and the shortest contact between those is H–H at 2.13 Å. Between atoms other than H it is C–O at 3.42 Å.", "No moments survive from a start with parallel spins.", "The band gap is indirect, from a point near k = (0.31, 0.2, 0.23) to the zone-boundary point k = (0.5, 0, 0). At their nearest, the two edges' k-points lie 0.25 Å⁻¹ apart. The least direct gap lies at a point near k = (0.43, 0.08, 0.11). Here k is in the reciprocal axes of the conventional cell."]}, "run_times": {"relaxation_and_ground_state": ["The learned potential PET-MAD, first guess at the structure, which DFT may not use (68 atoms): 49 s on 4 vCPUs (AMD EPYC).", "r²SCAN+rVV10 single point, 2 runs (68 atoms, 18 k-points, spin-polarised): 8 to 11 s each on 16 vCPUs (AMD EPYC).", "r²SCAN+rVV10 relaxation, 3 runs (68 atoms): from 15 s (12 k-points, 10 steps) to 63 s (18 k-points, 13 steps) on 16 vCPUs, summing to 96 s.", "r²SCAN+rVV10 single point with band energies, 3 runs (68 atoms, 24 k-points): from 17 s (bands at 30 k-points) to 45 s (bands at 107 k-points) on 16 vCPUs, summing to 80 s.", "Together these used 55 vCPU-minutes."]}}